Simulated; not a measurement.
{"property": "XPS core-level shifts at a defect", "host": "4H-SiC", "formula": "SiC", "space_group": "P6_3mc", "defect": "vanadium (V, which isn't a vacancy) on a site of Si next to an interstitial C", "symbol": "V_Si–C_i(-1)", "charge": -1, "series": ["Core-level shifts of V in 4H-SiC", "Core-level shifts of the host's atoms around a guest on a site of Si next to an interstitial C in 4H-SiC"], "method": "Every value is calculated by DFT, and not measured, in the plane-wave PAW program VASP 6.6.1. The cell has 160 sites, on a lattice from r²SCAN in our DFT code, with one mean-value k-point, a cutoff of 410 eV and the PAW files C, Si_GW and V_sv. The start is the lowest state of this charge in an earlier search of many sites, shapes and spins, in r²SCAN and HSE06. Its relaxation is in the meta-GGA r²SCAN, as a closed shell. That state's bonds, charges and core levels are used to choose at most three atoms, within 5.5 Å of the defect. On that structure, r²SCAN, the screened hybrid HSE06 and the GGA PBEsol give each one's binding energy as the difference of two total energies (ΔSCF), without and with a whole core hole. Its electron leaves the cell, the valence electrons relax, and the atoms and the other core electrons are held. The hole has no spin, and there is no spin–orbit coupling. Such an energy holds a constant of the PAW file, so only its shift is given, from a reference in the same supercell. Our own code aligns each cell with the perfect one by its far atoms' core levels, and takes out the potential of a charged defect's images, as Kumagai and Oba's point charges (Phys. Rev. B 89, 195205) in the crystal's calculated static permittivity. Bader charges are from critic2, with the smooth valence density summed in the whole density's basins, so they can differ from all-electron ones. The warm-ups start from neutral atoms' density, which in a charged cell draws a harmless warning from VASP's mixer (BRMIX).", "definitions": "A positive shift is to a higher binding energy. It's that between two peaks of one sample, with one Fermi level, in the limit of few defects. A defect that moves the Fermi level also moves all the peaks together, which isn't counted. A charged defect's own potential is counted, with no screening by free carriers or by a nearby defect of the other sign. The initial-state part is from the Kohn–Sham core level in the ground state, and the screening part is the rest, which is negative where the electrons screen the hole better than at the reference. The final state is the one that an SCF with a closed shell reached, and there are no satellites, widths or intensities. Few atoms lie beside a dilute defect, so a shift doesn't show that its peak could be seen. A small v is a vacancy.", "lab_check": "This method missed its lab check, whose mark was a mean miss of 25%. On 36 shifts of a host's atom with one or two known bonds changed, r²SCAN's mean miss was 0.63 eV, or 56% of the measured shifts' mean size (59% in HSE06 and 52% in PBEsol). Of the 34 that were measured at 0.3 eV or more, it gave 33 the right sign and 1 almost no shift, but it gave the smaller shift of Si–H in silicon the wrong sign. All are lines of O, C, Si, Ge or As, so no metal's line was checked, and none was measured at a lone defect in a bulk crystal. They are of the same bond at a surface, at an interface or in a film, where its strain, screening and charge differ. Our shift was too large in 13 of the 14 where our defect was charged (mostly O–H), and too small in 15 of the 22 where it was neutral. On 6 shifts between two forms of a guest, mostly in heavily doped or implanted samples, r²SCAN's mean miss was 2.55 eV (89%), with every sign right. Most of that miss is from two shifts in SiO₂ between forms of opposite charge, which it made about 2.5 times too large.", "known_error": "In our tests in r²SCAN, a cell about twice as large moved 35 shifts at 16 charged defects by a mean 0.02 eV (1.5% of their mean size) and at most 0.08, and 12 shifts at 6 neutral ones by a mean 0.04 eV (6%) and at most 0.15, at a deep defect in silicon. A cutoff of 600 eV with harder PAW files for the light elements moved 20 shifts by a mean 0.01 eV (0.7%). Like atoms' core levels in the perfect cells differ by up to 0.04 eV, and mostly by under 0.01, so a shift of under 0.1 eV means little. Searching 61 defects again, with three times the random moves, found a lower state at 7 of their 183 stable charges (4%).", "lines": [{"line": "V 2p", "atom": "V1", "which": "the defect's own V", "neighbours_in_r²SCAN": "5 C at 1.63 to 2.47 Å", "Bader_charge_in_r²SCAN_e": 1.4, "against": "the line of V_Si(+1) in the same crystal", "note": "With the hole in the reference the lowest empty level lies only 0.17 eV in PBEsol above the highest filled one, at this k-point. So some charge may have fallen towards that hole, or another final state may lie close by, and this shift is less sure.", "shift_eV": {"r²SCAN": -3.51, "HSE06": -3.86, "PBEsol": -3.16}, "agreement_between_methods": "The three methods agree on the sign. They span 0.70 eV, or 20% of their mean size.", "parts_in_r²SCAN_eV": {"initial_state": -3.72, "screening": 0.21}, "alignment_and_images_included_in_r²SCAN_eV": -0.63, "reference_sites_in_r²SCAN": [{"neighbours": "4 C at 1.91 to 1.92 Å", "Bader_charge_e": 1.62}]}, {"line": "C 1s", "atom": "C2", "which": "part of the defect itself, on no site of C's own or sharing one", "neighbours_in_r²SCAN": "1 C at 1.39 Å and 1 V at 1.63 Å", "Bader_charge_in_r²SCAN_e": -0.75, "against": "the mean line of C's sites in the perfect crystal", "shift_eV": {"r²SCAN": -1.33, "HSE06": -1.19, "PBEsol": -1.24}, "agreement_between_methods": "The three methods agree on the sign. They span 0.14 eV, or 11% of their mean size.", "parts_in_r²SCAN_eV": {"initial_state": -0.9, "screening": -0.43}, "alignment_and_images_included_in_r²SCAN_eV": -0.29, "reference_sites_in_r²SCAN": [{"share": 0.5, "neighbours": "4 Si at 1.88 to 1.90 Å", "Bader_charge_e": -2.73, "shift_from_the_mean_eV": -0.03}, {"share": 0.5, "neighbours": "4 Si at 1.89 Å", "Bader_charge_e": -2.73, "shift_from_the_mean_eV": 0.03}]}, {"line": "C 1s", "atom": "C6", "which": "of the C at and around the defect, the one with the largest initial-state shift, which is on or near a site of its own, 2.0 Å from the nearest part of the defect", "neighbours_in_r²SCAN": "3 Si at 1.81 to 1.83 Å and 1 V at 2.01 Å", "Bader_charge_in_r²SCAN_e": -2.56, "against": "the line of C on the same kind of site in the perfect crystal", "shift_eV": {"r²SCAN": -1.37, "HSE06": -1.4, "PBEsol": -1.28}, "shift_from_the_mean_line_of_all_its_sites_eV": {"r²SCAN": -1.4, "HSE06": -1.43, "PBEsol": -1.3}, "agreement_between_methods": "The three methods agree on the sign. They span 0.12 eV, or 9% of their mean size.", "parts_in_r²SCAN_eV": {"initial_state": -1.22, "screening": -0.15}, "alignment_and_images_included_in_r²SCAN_eV": -0.28, "reference_sites_in_r²SCAN": [{"is_this_atom's": true, "share": 0.5, "neighbours": "4 Si at 1.88 to 1.90 Å", "Bader_charge_e": -2.73, "shift_from_the_mean_eV": -0.03}, {"share": 0.5, "neighbours": "4 Si at 1.89 Å", "Bader_charge_e": -2.73, "shift_from_the_mean_eV": 0.03}]}], "structure_in_r²SCAN": {"shape": "One V lies 0.66 Å from a 4-fold site of Si, with 5 C at 1.63 to 2.47 Å. One C lies 0.91 Å from a 4-fold site of C, with 1 C at 1.39 Å and 1 V at 1.63 Å. Those two atoms are 1.63 Å apart. The site of Si that holds C and V is of kind 1 of 2, which has 4 C at 1.88 to 1.89 Å in the perfect crystal. The site of C that holds C and C is of kind 2 of 2, which has 4 Si at 1.89 Å in the perfect crystal.", "largest_force_eV_per_Å": 0.04, "triplet_above_the_closed_shell_at_this_structure_and_k_point_eV": 1.47, "nearest_and_most_shifted_atoms": {"columns": "atom, x, y and z (Å from the defect's middle), Bader charge (e), and initial-state shift (eV; C 1s, Si 2p and V 2p) from its own site in the perfect crystal, or for one of the defect's own atoms from its reference", "rows": ["V1 0.000 0.000 -0.816 +1.40 -3.72", "C2 0.000 0.000 0.816 -0.75 -0.90", "C3 0.005 0.001 2.204 -1.97 -0.69", "C4 0.002 -2.002 -0.949 -2.55 -1.20", "C5 -1.735 1.003 -0.952 -2.55 -1.21", "C6 1.741 1.005 -0.946 -2.56 -1.22", "Si7 -1.573 -0.906 2.461 +2.75 -0.35", "Si8 0.004 1.822 2.466 +2.75 -0.36", "Si9 1.579 -0.907 2.470 +2.75 -0.36", "C10 0.001 0.002 -3.282 -2.70 +0.12", "Si11 1.622 0.937 -2.750 +2.74 -0.58", "Si12 0.002 -1.868 -2.755 +2.74 -0.57", "Si13 -1.620 0.936 -2.756 +2.74 -0.57", "Si14 1.522 -2.652 -0.170 +2.75 -0.46", "Si15 -1.538 2.645 -0.172 +2.75 -0.47", "Si16 -1.518 -2.656 -0.174 +2.75 -0.46"]}, "references": {"V_Si(+1)": "One V lies on a 4-fold site of Si, with 4 C at 1.91 to 1.92 Å. The site of Si that holds V is of kind 2 of 2, which has 4 C at 1.89 to 1.90 Å in the perfect crystal."}, "primitive_cell_Å": ["3.0779 0.0000 0.0000", "-1.5390 2.6655 0.0000", "0.0000 0.0000 10.0772"], "supercell_matrix": [[0, 4, 0], [2, -1, -1], [-5, -2, 0]], "nearest_image_Å": 12.3}, "run_times": ["r²SCAN relaxation in VASP, with core levels and a triplet's single point, 2 runs (160 to 161 atoms): 508 to 621 s each on 16 vCPUs (AMD EPYC, Intel Xeon).", "r²SCAN relaxation of the perfect cell in VASP, with core levels and Bader charges (160 atoms): 369 s on 16 vCPUs (AMD EPYC).", "r²SCAN single point in VASP, and its Bader charges in critic2, 3 runs (160 to 161 atoms): 160 to 228 s each on 16 vCPUs (AMD EPYC, Intel Xeon).", "r²SCAN single points without a core hole and with each, in VASP, from a semilocal warm-up, 3 runs (160 to 161 atoms): 575 to 1,408 s each on 16 vCPUs (AMD EPYC, Intel Xeon).", "HSE06 single point without a core hole, in VASP, from a semilocal warm-up, 3 runs (160 to 161 atoms): 578 to 651 s each on 16 vCPUs (AMD EPYC).", "HSE06 single point with a core hole, in VASP, from a semilocal warm-up, 6 runs (160 to 161 atoms): 486 to 5,241 s each on 16 vCPUs (AMD EPYC, Intel Xeon).", "PBEsol single points without a core hole and with each, in VASP, from a semilocal warm-up, 3 runs (160 to 161 atoms): 249 to 638 s each on 16 vCPUs (AMD EPYC, Intel Xeon).", "PBEsol single point without a core hole, in VASP, from a semilocal warm-up (160 atoms): 72 s on 16 vCPUs (AMD EPYC)."]}